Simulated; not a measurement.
{"formula": "Mg3Au3Al2", "space_group": "P6_3/mcm", "property": "Mössbauer parameters", "of": {"nucleus": "197Au"}, "method": {"name": "r²SCAN", "program": "dft", "known_error": "Those of linear gold(I) were 11 to 38% too small, and those of square-planar gold(III) up to 1.9 mm/s off, most of all where the measured one is near zero."}, "notes": ["Spin–orbit coupling is left out, which can move the gradients at and beside Au. In our tests it moved some heavy elements' by next to nothing, and Bi's in Bi₂Se₃ by over half.", "The line was fitted to shifts from −1.47 to +2.45 mm/s, so one outside that range may be further off."], "values": {"sites": {"Au": {"isomer_shift_mm_per_s": null, "quadrupole_splitting_mm_per_s": 0.29, "Vzz_1e21_V_per_m2": 2.64, "asymmetry": 0.53, "Vzz_axis": "along c"}}}, "structure": {"cell": {"a": 7.859, "c": 5.325}, "sites": [["Mg", "6g", 0.2495, 0, 0.25], ["Au", "6g", 0.6033, 0, 0.25], ["Al", "4d", "1/3", "2/3", 0]], "relaxed_in": "r²SCAN", "starting_structure": "a calculated one from the Alexandria database"}, "ground_state": {"method": "r²SCAN", "program": "dft", "energy_above_hull_meV_per_atom": 29, "magnetic_order": "none"}, "notes_on_the_results": {"notes": ["The parameters are for atoms at rest. Velocities are for the γ ray of 77.3 keV. The splitting has the sign of eQVzz, for the ground level's tabulated quadrupole moment Q of +547 mb (Stone, IAEA, INDC(NDS)-0833, 2021).", "At Au the isomer shift comes out as +5.21 mm/s.", "At Au, a coarser mesh of k-points changes the quadrupole splitting by 0.05 mm/s.", "By Löwdin's projections in the DFT code, Au's d orbitals hold 9.71 electrons, and dxy + dx²−y² − (dxz + dyz)/2 − dz² is −0.01, with z along the axis of Vzz. These counts move charge from anions to cations, so they compare only between sites with like neighbours, and to about 0.03 electron. A positive imbalance makes Vzz more positive, but uneven p orbitals, which aren't counted, often outweigh it.", "The isomer shift is against a source in Pt, from the density at the nucleus by a straight line that is fitted to the measured shifts of 12 sites. It misses those by nearly a fifth of their range, so the shift isn't given as a value."]}, "run_times": {"this_property": ["r²SCAN single point with electric field gradients (16 atoms, 768 k-points): 89 s on 4 vCPUs (Intel Xeon).", "r²SCAN single point with electric field gradients on a coarser k-mesh as a check (16 atoms, 490 k-points): 1.7 min on 4 vCPUs (Intel Xeon).", "r²SCAN single point (16 atoms, 490 k-points): 14 s on 16 vCPUs (AMD EPYC).", "Together these used 16 vCPU-minutes."]}}